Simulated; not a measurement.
{"series": "β-Hydride elimination from OiPr in M(OiPr)4, in the gas", "what_changes": "the central atom, M", "about": "These values are gathered from the members' own records, and the series may have further members that aren't given here. A pair of members is compared in the methods that have both. The methods disagree on it if two put it in opposite orders, each by more than any stated margin, and it's otherwise too close to tell if one is within that margin. Signs are counted likewise. A percentage is null where the mean size is within the margin. Agreement between methods doesn't show that they're right.", "quantities": [{"quantity": "the reaction's enthalpy at 298 K, in kJ/mol", "methods_and_checks": ["Single points, in Gaussian bases, on PBE0-D3(BJ) structures, with shared vibrational and spin–orbit terms. CCSD(T) is in a triple-zeta basis, with MP2's correction to quadruple zeta. A member may never have been made. The check that follows covers only the members that are marked as within it. On 16 measured enthalpies of reductive elimination (of H2, CH4, SiH4 or a halogen, mostly from groups 13 and 14), ωB97M-V is off by a mean of 11 kJ/mol (3.7%), and passes the marks that were set beforehand."], "members": [{"member": "Ti(OiPr)4", "ωB97M-V": 193.9, "PBE0-D3(BJ)": 204.1, "r²SCAN-D4": 206.2, "ωB97M(2)": 201.1}, {"member": "Zr(OiPr)4", "ωB97M-V": 212.3, "PBE0-D3(BJ)": 217.2, "r²SCAN-D4": 214.9, "ωB97M(2)": 216.6}, {"member": "Hf(OiPr)4", "ωB97M-V": 206.0, "PBE0-D3(BJ)": 210.6, "r²SCAN-D4": 209.4, "ωB97M(2)": 210.2}, {"member": "V(OiPr)4", "ωB97M-V": 179.4, "PBE0-D3(BJ)": 191.4, "r²SCAN-D4": 196.2, "ωB97M(2)": 191.3}, {"member": "Mo(OiPr)4", "note": "The methods disagree on the spin of Mo(OiPr)4: the singlet is lower in ωB97M(2). Every value is for the triplet.", "ωB97M-V": 105.5, "PBE0-D3(BJ)": 111.2, "r²SCAN-D4": 114.4, "ωB97M(2)": 115.0}, {"member": "Si(OiPr)4", "ωB97M-V": 176.6, "PBE0-D3(BJ)": 174.8, "r²SCAN-D4": 174.3, "ωB97M(2)": 174.2, "CCSD(T)": 179.4}, {"member": "Ge(OiPr)4", "ωB97M-V": 99.2, "PBE0-D3(BJ)": 99.3, "r²SCAN-D4": 99.2, "ωB97M(2)": 101.8}, {"member": "Sn(OiPr)4", "ωB97M-V": 81.4, "PBE0-D3(BJ)": 82.3, "r²SCAN-D4": 84.0, "ωB97M(2)": 82.0}, {"member": "Pb(OiPr)4", "ωB97M-V": 38.1, "PBE0-D3(BJ)": 47.8, "r²SCAN-D4": 56.4, "ωB97M(2)": 46.5}], "agreement": {"margin": 4.0, "all methods": {"on_each_member's_sign": {"agree": 9, "disagree": 0}, "on_each_pair's_order": {"agree": 34, "disagree": 0, "too_close_to_tell": 2}}, "PBE0-D3(BJ) against ωB97M-V": {"on_each_member's_sign": {"agree": 9, "disagree": 0}, "on_each_pair's_order": {"agree": 35, "disagree": 0, "too_close_to_tell": 1}, "mean_difference": 5.14, "mean_absolute_difference_as_percent_of_the_mean_size": 3.9, "mean_absolute_difference_in_changes_between_members_as_percent_of_their_mean_size": 7.8}, "r²SCAN-D4 against ωB97M-V": {"on_each_member's_sign": {"agree": 9, "disagree": 0}, "on_each_pair's_order": {"agree": 34, "disagree": 0, "too_close_to_tell": 2}, "mean_difference": 6.96, "mean_absolute_difference_as_percent_of_the_mean_size": 5.2, "mean_absolute_difference_in_changes_between_members_as_percent_of_their_mean_size": 11.9}, "ωB97M(2) against ωB97M-V": {"on_each_member's_sign": {"agree": 9, "disagree": 0}, "on_each_pair's_order": {"agree": 35, "disagree": 0, "too_close_to_tell": 1}, "mean_difference": 5.14, "mean_absolute_difference_as_percent_of_the_mean_size": 4.0, "mean_absolute_difference_in_changes_between_members_as_percent_of_their_mean_size": 7.4}}}, {"quantity": "the saddle point's enthalpy over the separate reactants at 298 K, in kJ/mol", "methods_and_checks": ["Single points, in Gaussian bases, on PBE0-D3(BJ) structures, with shared vibrational and spin–orbit terms. CCSD(T) is in a triple-zeta basis, with MP2's correction to quadruple zeta. A member may never have been made. The check that follows covers only the members that are marked as within it. A check on 9 measured activation energies (of β-hydride elimination from alkyls of B, Al and Ga, and of the decay of SiH4, Si2H6 and GeH4) missed its marks, as only 5 gave a saddle in PBE0. With ωB97M-V added for such saddles, 9 of the same cases give one, and ωB97M-V is off by a mean of 10 kJ/mol (6.3%), and most on Si2H6, whose saddle lies under its products. Its changes between like molecules are 83% off, and too few are clear for a verdict."], "members": [{"member": "Ti(OiPr)4", "note": "In enthalpy the saddle lies below the separate products, so parting those takes more than this barrier.", "ωB97M-V": 184.9, "PBE0-D3(BJ)": 196.0, "r²SCAN-D4": 187.9, "ωB97M(2)": 190.2}, {"member": "Zr(OiPr)4", "note": "PBE0-D3(BJ) gave no saddle here that could be followed down to both sides, so for this barrier the structures and vibrations of the saddle and the reactants are ωB97M-V's. In enthalpy the saddle lies below the separate products, so parting those takes more than this barrier.", "ωB97M-V": 178.8, "PBE0-D3(BJ)": 185.3, "r²SCAN-D4": 175.0, "ωB97M(2)": 185.8}, {"member": "Hf(OiPr)4", "note": "In enthalpy the saddle lies below the separate products, so parting those takes more than this barrier.", "ωB97M-V": 175.4, "PBE0-D3(BJ)": 184.0, "r²SCAN-D4": 174.8, "ωB97M(2)": 180.4}, {"member": "V(OiPr)4", "note": "In enthalpy the saddle lies below the separate products, so parting those takes more than this barrier.", "ωB97M-V": 174.5, "PBE0-D3(BJ)": 188.0, "r²SCAN-D4": 181.1, "ωB97M(2)": 182.1}, {"member": "Mo(OiPr)4", "note": "The methods disagree on the spin of Mo(OiPr)4: the singlet is lower in ωB97M(2). Every value is for the triplet.", "ωB97M-V": 113.0, "PBE0-D3(BJ)": 115.2, "r²SCAN-D4": 104.3, "ωB97M(2)": 115.2}, {"member": "Si(OiPr)4", "ωB97M-V": 292.3, "PBE0-D3(BJ)": 284.3, "r²SCAN-D4": 274.6, "ωB97M(2)": 296.7, "CCSD(T)": 302.4}, {"member": "Ge(OiPr)4", "ωB97M-V": 241.0, "PBE0-D3(BJ)": 231.5, "r²SCAN-D4": 217.8, "ωB97M(2)": 244.2}, {"member": "Sn(OiPr)4", "ωB97M-V": 182.3, "PBE0-D3(BJ)": 174.5, "r²SCAN-D4": 160.2, "ωB97M(2)": 181.4}, {"member": "Pb(OiPr)4", "ωB97M-V": 178.2, "PBE0-D3(BJ)": 168.7, "r²SCAN-D4": 155.2, "ωB97M(2)": 176.9}], "agreement": {"margin": 4.0, "all methods": {"on_each_member's_sign": {"agree": 9, "disagree": 0}, "on_each_pair's_order": {"agree": 26, "disagree": 3, "too_close_to_tell": 7}}, "PBE0-D3(BJ) against ωB97M-V": {"on_each_member's_sign": {"agree": 9, "disagree": 0}, "on_each_pair's_order": {"agree": 26, "disagree": 2, "too_close_to_tell": 8}, "mean_difference": 0.789, "mean_absolute_difference_as_percent_of_the_mean_size": 4.5, "mean_absolute_difference_in_changes_between_members_as_percent_of_their_mean_size": 21.4}, "r²SCAN-D4 against ωB97M-V": {"on_each_member's_sign": {"agree": 9, "disagree": 0}, "on_each_pair's_order": {"agree": 26, "disagree": 3, "too_close_to_tell": 7}, "mean_difference": -9.94, "mean_absolute_difference_as_percent_of_the_mean_size": 6.3, "mean_absolute_difference_in_changes_between_members_as_percent_of_their_mean_size": 27.0}, "ωB97M(2) against ωB97M-V": {"on_each_member's_sign": {"agree": 9, "disagree": 0}, "on_each_pair's_order": {"agree": 26, "disagree": 0, "too_close_to_tell": 10}, "mean_difference": 3.61, "mean_absolute_difference_as_percent_of_the_mean_size": 2.1, "mean_absolute_difference_in_changes_between_members_as_percent_of_their_mean_size": 7.2}}}]}